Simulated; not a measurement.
{"subject": "InGaZnO₄ with F on 6.25% of the O sites (3.1×10²¹ cm⁻³)", "series": ["Dopants on 6.25% of the O sites of InGaZnO₄ (3.1×10²¹ cm⁻³)", "F on O in InGaZnO₄"], "host": {"name": "InGaZnO₄", "space_group": "R3m", "conventional_vectors_ang": {"a": [-1.655, 2.867, 0.0], "b": [3.311, 0.0, 0.0], "c": [0.0, 0.0, -25.765]}, "about": "Its lattice was relaxed beforehand in our DFT code, with r²SCAN. It's a crystal with its Ga and Zn in separate layers. Real IGZO has those mixed, and in transistors is mostly amorphous.", "conduction_edge_at": "Γ", "valence_edge_at": "0.33 of the way from Γ to Z"}, "cell": {"about": "One neutral dopant in a periodic cell with the undoped lattice, so the dopants form an ordered array, all of them substitutional, with no pairs, clusters or compensating defects. It doesn't show whether so much can be dissolved, or how much of it would be active in a real sample. In particular, one neutral dopant can't form a negative DX centre by taking another's electron.", "formula": "Zn4In4Ga4O15F", "nearest_dopants_apart_ang": 6.6, "vectors_ang": [[-3.311, 5.734, 0.0], [6.621, 0.0, 0.0], [0.0, -3.823, -8.588]]}, "structure": {"method": "r²SCAN in VASP 6.6.1 (our patched build), on a k-mesh of 4×4×4, shifted off Γ, with our own optimiser. PBEsol first relaxed 14 starts with no symmetry in a cell of 63 atoms: the dopant on each of the 4 distinct sites, and on the best one or two, with its neighbours moved out or in, with a bond broken in either of two ways, and shaken. r²SCAN then relaxed the lowest few there, each with the symmetry that it nearly had, and the best once more with no symmetry and a bond stretched. The lowest, and up to three others that might be lower at this concentration, were then relaxed in this cell. A form with less symmetry is taken only if it's lower by about 0.03 eV. In r²SCAN, a dopant whose valence differs from the replaced atom's began with a moment, and unless one is given lost it, or was lower without it. A hybrid's own relaxation, which wasn't run, might trap a carrier that this leaves free.", "site": "O 3a, beside 1 Ga and 3 Zn", "point_group": "3m", "keeps_the_site's_symmetry": true, "dopant's_move_ang": 0.19, "bonds_ang": ["Zn 2.072", "Zn 2.072", "Zn 2.072", "Ga 2.353"], "the_replaced_atom's_bonds_ang": ["Ga 1.971", "Zn 1.993", "Zn 1.993", "Zn 1.993"], "atoms_near_the_dopant_ang": ["F 0.000 0.000 0.000", "Zn -1.761 1.017 -0.400", "Zn 1.761 1.017 -0.400", "Zn 0.000 -2.033 -0.400", "Ga 0.000 0.000 2.352", "O 1.601 0.925 2.033", "O -1.602 0.925 2.033", "O 0.000 -1.849 2.033", "O -1.636 0.944 -2.331", "O 1.636 0.944 -2.331", "O 0.000 -1.889 -2.331"], "other_forms": [{"energy_over_it_eV": 0.05, "site": "O 3a, beside 1 Ga and 3 In", "point_group": "3m", "keeps_the_site's_symmetry": true, "dopant's_move_ang": 0.02, "bonds_ang": ["Ga 2.165", "In 2.287", "In 2.287", "In 2.287"]}], "notes": ["Another site or form lies close, and the other methods might prefer it."]}, "lattice_strain": {"method": "r²SCAN in VASP 6.6.1 (our patched build): the doped cell's stress, less the undoped cell's and corrected for the plane waves' cutoff and the forces left on its atoms, over the host's stiffness. This is the strain that would free the cell, to first order, averaged over the dopant's orientations. It includes the free carriers' own effect. The bands below are at the undoped lattice, and the gap's further change is the undoped host's under this strain, in r²SCAN.", "known_error": "Against measured lattices, for 17 dopants in Si, Ge, diamond, GaAs, GaSb and two oxides, the median error in the strain over the dopants' density was 0.25 Å³, or 9%, with every sign right, which passed our check. In those oxides, Nb's in SrTiO₃ was 1% too large, and Sn's in In₂O₃ 37% too small. It has no layered host.", "mean_linear_strain_percent": 0.683, "by_axis_percent": {"across c": 0.443, "along c": 1.162}, "linear_strain_over_the_dopants'_density_ang3": 2.23, "gap's_further_change_eV": -0.091}, "bands": {"method": "Each method is a self-consistent run in VASP 6.6.1 (our patched build) on the structure above, with a Gaussian smearing of 0.08 eV and no spin–orbit coupling. Our own script unfolds its orbitals by projecting them on the host's Bloch states. A doped cell's band edge is where most of the weight of the host's edge state has gone, so the dopant's own states may lie in the gap beyond it. Where the dopant splits degenerate states, an edge or valley is the mean of those that fold onto one k-point of the cell. Changes are from the same cell with no dopant, and an edge's own shift is against the mean potential at the cores of the host's atoms beyond the dopant's neighbours. A share on an atom is that of the weight within all the atoms' spheres. Carriers count as free where over half of their orbital (or 35%, if that gives a whole number of them) lies on the host's few states nearest the edge, or nearly all on its nearest dozen, and the edge itself holds some. Two filled orbitals that share one such state evenly count as one. The plane waves reach 430 eV, with the PAW files F, Ga_d_GW, In_d_GW, O_GW and Zn_GW. The undoped host's Fermi surface for that many carriers comes from fine k-meshes of its primitive cell, in the same method, at 0 K, and gives the rigid bands' values. The unfolded band's shift and slope at 2 pairs of k-points then give the values with the dopant, and those with the same carriers in a uniform background in its place. Those points lie away from the array's Bragg planes, on HSE06's surface for the nearest of 0.5, 1, 2 or 3 carriers in the cell. An ordered array also slows an orbital just by mixing in the host's states that it folds nearby, as a random alloy wouldn't. So the slope is divided by that which the same mixture of up to 14 of the nearest would have in the rigid bands. The Fermi level and the edges keep the array's repulsion between those states, except among nearly level ones, whose mean is taken. The optical mass is ne²/ε₀ωp², with ωp unscreened, so a measured plasma edge lies lower by about √ε∞. It has no enhancement by phonons. None of these functionals has the carriers' dynamical screening, which narrows a real doped crystal's gap, and only the hybrid has part of their exchange. The absorption edge is the lowest vertical transition that the carriers don't block, whether or not it's allowed, with no excitons or band tails. The band that holds no carriers is taken to shift as its edge does. The array folds host states near the conduction edge onto each other, and the dopant's self-consistent potential mixes them. The scattering potential is the root-mean-square matrix element between those that first become nearly level, about 2.69 eV from the edge and 1.12 Å⁻¹ apart, times the cell's volume. Where a second band is nearly level at the same wavevector, the mean includes the element with it too, which may be zero by symmetry. In the Born approximation the rate of scattering between them goes as its square. It isn't a mobility, and says nothing of scattering between other states. It's left out where the dopant mixes them strongly with further levels.", "known_error": "The masses missed our check against measured plasma energies: for 10 pairs of host and dopant, HSE06's median error was 32%, and the meta-GGAs' 19 to 34%. In HSE06, Mo in In₂O₃ got no mass, and counts as a miss. P in Ge was within 1%, Sn in In₂O₃ about 10% too light, C in GaAs 45% too heavy, and Nb in SrTiO₃ 65% too light. Two labs' masses for Al in ZnO themselves differ by a factor of 1.8. The rise of the absorption edge, or of the Fermi level over the valence edge, missed our check: for 10 donors in oxides and GaN, HSE06's was always above the measured one, by a median of 0.24 eV, or 82%, and the meta-GGAs' by 0.23 to 0.29 eV. It had the right order in 39 of the 41 pairs of one lab's samples that differ by over 0.05 eV. The gap's narrowing by carriers missed our check: for Si in β-Ga₂O₃ and Zn in GaAs, HSE06 gave only about 12% of that inferred from measurements, and the meta-GGAs about 5%. In our tests on F in ZnO and Al in Si, a cutoff of 620 eV with finer grids moved the meta-GGAs' change of gap, Fermi level and mass by at most 1%. For Al in 54 atoms of Si, a finer k-mesh moved HSE06's by 3%, 1% and under 1%. The array's shape matters. For 147 dopants in two shapes of cell, scaled to one concentration, r²SCAN's change of gap differed by a median of 0.012 eV (28% of it), and for one in ten by over 0.04 eV, or more than its own size. Between two shapes of cell, for 120 donors and acceptors in r²SCAN, the dopant's effect on the Fermi level differed by a median of 0.006 eV (2% of its depth), and for one in ten by over 0.04 eV (9%). Its effect on the mass differed by under 4% of the mass for nine in ten. ", "HSE06, a screened hybrid": {"k_mesh": "3×3×3, through Γ", "spin": "It was run without spin.", "outcome": "Each dopant gives 1 free electron to the host's conduction band, or 3.1×10²¹ cm⁻³.", "undoped_gap_eV": 2.996, "gap_change_eV": -0.166, "conduction_edge": {"shift_eV": -0.436, "weight_kept_percent": 98, "on_the_dopant_percent": 1.0}, "valence_edge": {"shift_eV": -0.27, "weight_kept_percent": 59, "on_the_dopant_percent": 0.5, "split_between": [{"shift_eV": -0.897, "weight_percent": 15}, {"shift_eV": -0.27, "weight_percent": 58}]}, "free_electrons": {"with_the_dopant": {"fermi_level_above_the_conduction_edge_eV": 2.091, "fermi_level_above_the_valence_edge_eV": 4.921, "absorption_edge's_rise_eV": 1.927, "optical_mass_in_electron_masses": 0.609, "unscreened_plasma_energy_eV": 2.64}, "undoped_in_a_uniform_background": {"gap_change_eV": -0.244, "fermi_level_above_the_conduction_edge_eV": 2.116, "absorption_edge's_rise_eV": 1.874, "optical_mass_in_electron_masses": 0.607, "unscreened_plasma_energy_eV": 2.64}, "undoped_with_rigid_bands": {"fermi_level_above_the_conduction_edge_eV": 2.006, "absorption_edge's_rise_eV": 2.008, "optical_mass_in_electron_masses": 0.634, "optical_mass_by_axis": {"across c": 0.532}, "unscreened_plasma_energy_eV": 2.58, "states_at_the_fermi_level_per_eV_cm3": 3.2e+21}}, "band_at_the_fermi_surface": {"slope_over_the_undoped_band's": 1.04, "at_each_pair_of_k_points": [1.04, 1.04], "with_only_the_seven_nearest_put_down_to_the_array": 1.04, "with_the_array's_own_slowing": 1.03, "weight_kept_percent": 97, "on_the_dopant_percent": 1.3, "mostly_in_its_shell": "p", "on_the_replaced_atom_when_undoped_percent": 2.5}, "scattering_potential_for_electrons_eV_ang3": 29.0}, "r²SCAN, a meta-GGA": {"k_mesh": "6×6×6, shifted off Γ", "spin": "It was run without spin.", "outcome": "Each dopant gives 1 free electron to the host's conduction band, or 3.1×10²¹ cm⁻³.", "undoped_gap_eV": 1.748, "gap_change_eV": 0.086, "conduction_edge": {"shift_eV": -0.19, "weight_kept_percent": 98, "on_the_dopant_percent": 0.9}, "valence_edge": {"shift_eV": -0.276, "weight_kept_percent": 70, "on_the_dopant_percent": 0.9, "split_between": [{"shift_eV": -0.994, "weight_percent": 8}, {"shift_eV": -0.276, "weight_percent": 70}]}, "free_electrons": {"with_the_dopant": {"fermi_level_above_the_conduction_edge_eV": 1.972, "fermi_level_above_the_valence_edge_eV": 3.806, "absorption_edge's_rise_eV": 2.059, "optical_mass_in_electron_masses": 0.654, "unscreened_plasma_energy_eV": 2.54}, "undoped_in_a_uniform_background": {"gap_change_eV": -0.003, "fermi_level_above_the_conduction_edge_eV": 1.997, "absorption_edge's_rise_eV": 1.996, "optical_mass_in_electron_masses": 0.653, "unscreened_plasma_energy_eV": 2.55}, "undoped_with_rigid_bands": {"fermi_level_above_the_conduction_edge_eV": 1.979, "absorption_edge's_rise_eV": 1.981, "optical_mass_in_electron_masses": 0.655, "optical_mass_by_axis": {"across c": 0.56}, "unscreened_plasma_energy_eV": 2.54, "states_at_the_fermi_level_per_eV_cm3": 3.4e+21}}, "band_at_the_fermi_surface": {"slope_over_the_undoped_band's": 1.0, "at_each_pair_of_k_points": [1.0, 1.0], "with_only_the_seven_nearest_put_down_to_the_array": 1.0, "with_the_array's_own_slowing": 0.99, "weight_kept_percent": 97, "on_the_dopant_percent": 1.4, "mostly_in_its_shell": "p", "on_the_replaced_atom_when_undoped_percent": 2.6}, "scattering_potential_for_electrons_eV_ang3": 27.0}, "TASK, a meta-GGA made for band gaps": {"k_mesh": "6×6×6, shifted off Γ", "spin": "It was run without spin.", "outcome": "Each dopant gives 1 free electron to the host's conduction band, or 3.1×10²¹ cm⁻³.", "undoped_gap_eV": 2.669, "gap_change_eV": 0.035, "conduction_edge": {"shift_eV": -0.263, "weight_kept_percent": 98, "on_the_dopant_percent": 0.9}, "valence_edge": {"shift_eV": -0.298, "weight_kept_percent": 72, "on_the_dopant_percent": 0.8}, "free_electrons": {"with_the_dopant": {"fermi_level_above_the_conduction_edge_eV": 1.904, "fermi_level_above_the_valence_edge_eV": 4.609, "absorption_edge's_rise_eV": 1.942, "optical_mass_in_electron_masses": 0.647, "unscreened_plasma_energy_eV": 2.56}, "undoped_in_a_uniform_background": {"gap_change_eV": -0.074, "fermi_level_above_the_conduction_edge_eV": 1.933, "absorption_edge's_rise_eV": 1.862, "optical_mass_in_electron_masses": 0.646, "unscreened_plasma_energy_eV": 2.56}, "undoped_with_rigid_bands": {"fermi_level_above_the_conduction_edge_eV": 1.899, "absorption_edge's_rise_eV": 1.901, "optical_mass_in_electron_masses": 0.652, "optical_mass_by_axis": {"across c": 0.548}, "unscreened_plasma_energy_eV": 2.55, "states_at_the_fermi_level_per_eV_cm3": 3.3e+21}}, "band_at_the_fermi_surface": {"slope_over_the_undoped_band's": 1.01, "at_each_pair_of_k_points": [1.01, 1.01], "with_only_the_seven_nearest_put_down_to_the_array": 1.01, "with_the_array's_own_slowing": 1.0, "weight_kept_percent": 97, "on_the_dopant_percent": 1.2, "mostly_in_its_shell": "p", "on_the_replaced_atom_when_undoped_percent": 2.4}, "scattering_potential_for_electrons_eV_ang3": 33.0}, "LAK, a meta-GGA made for gaps and bonding": {"k_mesh": "6×6×6, shifted off Γ", "spin": "It was run without spin.", "outcome": "Each dopant gives 1 free electron to the host's conduction band, or 3.1×10²¹ cm⁻³.", "undoped_gap_eV": 1.981, "gap_change_eV": 0.102, "conduction_edge": {"shift_eV": -0.176, "weight_kept_percent": 98, "on_the_dopant_percent": 0.9}, "valence_edge": {"shift_eV": -0.278, "weight_kept_percent": 71, "on_the_dopant_percent": 0.9}, "free_electrons": {"with_the_dopant": {"fermi_level_above_the_conduction_edge_eV": 1.938, "fermi_level_above_the_valence_edge_eV": 4.022, "absorption_edge's_rise_eV": 2.043, "optical_mass_in_electron_masses": 0.642, "unscreened_plasma_energy_eV": 2.57}, "undoped_in_a_uniform_background": {"gap_change_eV": 0.034, "fermi_level_above_the_conduction_edge_eV": 1.961, "absorption_edge's_rise_eV": 1.998, "optical_mass_in_electron_masses": 0.641, "unscreened_plasma_energy_eV": 2.57}, "undoped_with_rigid_bands": {"fermi_level_above_the_conduction_edge_eV": 1.952, "absorption_edge's_rise_eV": 1.954, "optical_mass_in_electron_masses": 0.642, "optical_mass_by_axis": {"across c": 0.554}, "unscreened_plasma_energy_eV": 2.57, "states_at_the_fermi_level_per_eV_cm3": 3.4e+21}}, "band_at_the_fermi_surface": {"slope_over_the_undoped_band's": 1.0, "at_each_pair_of_k_points": [1.0, 1.0], "with_only_the_seven_nearest_put_down_to_the_array": 1.0, "with_the_array's_own_slowing": 0.99, "weight_kept_percent": 97, "on_the_dopant_percent": 1.4, "mostly_in_its_shell": "p", "on_the_replaced_atom_when_undoped_percent": 2.6}, "scattering_potential_for_electrons_eV_ang3": 26.0}}, "run_times": ["PBEsol relaxation of a doped cell in VASP, 14 runs (63 atoms): 323 to 832 s each on 8 vCPUs (AMD EPYC).", "r²SCAN relaxation of a doped cell in VASP, 7 runs (63 atoms): 1,316 to 4,741 s each on 32 vCPUs (AMD EPYC).", "r²SCAN relaxation of a doped cell in VASP, 2 runs (28 atoms): 1,219 to 1,235 s each on 8 vCPUs (AMD EPYC).", "r²SCAN bands of the doped cell in VASP (28 atoms): 527 s on 16 vCPUs (AMD EPYC).", "r²SCAN stress of the doped cell in VASP (28 atoms): 785 s on 16 vCPUs (Intel Xeon).", "r²SCAN stress of the undoped cell in VASP (28 atoms): 1,023 s on 16 vCPUs (AMD EPYC).", "r²SCAN bands of the undoped cell in VASP (28 atoms): 681 s on 16 vCPUs (AMD EPYC).", "r²SCAN bands of the undoped cell with carriers in a uniform background in VASP (28 atoms): 618 s on 16 vCPUs (AMD EPYC).", "TASK bands of the doped cell in VASP (28 atoms): 997 s on 16 vCPUs (AMD EPYC).", "TASK bands of the undoped cell in VASP (28 atoms): 800 s on 16 vCPUs (Intel Xeon).", "TASK bands of the undoped cell with carriers in a uniform background in VASP (28 atoms): 610 s on 16 vCPUs (AMD EPYC).", "LAK bands of the doped cell in VASP (28 atoms): 535 s on 16 vCPUs (AMD EPYC).", "LAK bands of the undoped cell in VASP (28 atoms): 643 s on 16 vCPUs (AMD EPYC).", "LAK bands of the undoped cell with carriers in a uniform background in VASP (28 atoms): 654 s on 16 vCPUs (AMD EPYC).", "HSE06 bands of the doped cell in VASP (28 atoms): 3,000 s on 32 vCPUs (AMD EPYC).", "HSE06 bands of the undoped cell in VASP (28 atoms): 2,366 s on 32 vCPUs (AMD EPYC).", "HSE06 bands of the undoped cell with carriers in a uniform background in VASP (28 atoms): 2,464 s on 32 vCPUs (AMD EPYC)."]}